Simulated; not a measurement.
{"formula": "RbLi2Ga2(BO3)3", "space_group": "P2/c", "property": "large polarons", "method": {"name": "r²SCAN, by Fröhlich's model and Feynman's solution of it, from the band masses, the Born charges and the vibrations at Γ", "program": "dft", "known_error": "In our tests on six simple semiconductors and halides, the electrons' coupling lay within 20% of the value that follows from measurements in five (listed by Devreese, arXiv:cond-mat/0004497) and was half of it in CuCl (whose measured phonon we took from memory), and holes, edges of d or f bands and compounds of Pb, Bi or Po weren't tested."}, "notes": ["Masses are in electron masses, at the polar phonons' energy from each band edge, and α is the Fröhlich coupling. The model leaves out short-range forces, which can trap a carrier whatever its α.", "Here k is in the reciprocal vectors of the cell that is given.", "The remaining notes are on the crystal's structure and ground state.", "The gap in r²SCAN is typically 20 to 30% too narrow, by our tests."], "values": {"electron_frohlich_coupling": 3.04, "electron_polaron_binding_meV": 160, "electron_polaron_mass_m_e": 0.99, "hole_frohlich_coupling": null, "hole_polaron_binding_meV": null, "hole_polaron_mass_m_e": null, "mean_longitudinal_polar_phonon_meV": 50}, "structure": {"cell": {"a": 6.277, "b": 4.957, "c": 12.746, "beta": 91.27}, "sites": [["Rb", "2e", 0, 0.2066, 0.25], ["Li", "4g", 0.4962, 0.1713, 0.3656], ["Ga", "4g", 0.2348, 0.3166, 0.5643], ["B", "2f", 0.5, 0.6658, 0.25], ["B", "4g", 0.195, 0.184, 0.9587], ["O", "2f", 0.5, 0.3971, 0.25], ["O", "4g", 0.0447, 0.3007, 0.8938], ["O", "4g", 0.242, 0.0883, 0.4495], ["O", "4g", 0.3022, 0.331, 0.0349], ["O", "4g", 0.4007, 0.179, 0.6712]], "relaxed_in": "r²SCAN", "starting_structure": "a measured one from the Crystallography Open Database"}, "ground_state": {"method": "r²SCAN", "program": "dft", "energy_above_hull_meV_per_atom": 4, "magnetic_order": "none"}, "notes_on_the_results": {"notes": ["ε∞ is 2.64 and ε₀ is 6.63, and 1/ε∞ − 1/ε₀, as a mean over directions, is 0.227. The longitudinal polar modes that screen most lie between 10 and 171 meV. One mean stands for them only roughly.", "Electrons, at Γ: the conductivity mass is 0.52, and α uses ⟨√m⟩² = 0.52. Summed over the polar modes, α is 3.04, and with a mean phonon of 50 meV the length √(ħ/2mω) is 12.0 Å. The polaron is bound by 160 meV, and its mass is 0.99.", "Holes, at the zone-boundary point k = (0.5, 0.5, 0): their bands are flat in some direction, so they have no mass, and the model doesn't apply."]}, "run_times": {"this_property": ["r²SCAN DFPT Γ-point phonons, permittivity and Born charges with their ground state (34 atoms, 24 k-points, further k-points of its own for the field's response): 99 s on 16 vCPUs (Intel Xeon).", "r²SCAN single point with band energies, 2 runs (34 atoms, 24 k-points, bands at 105 k-points): 26 to 29 s each on 16 vCPUs (Intel Xeon).", "Together these used 41 vCPU-minutes."]}}